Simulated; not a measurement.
{"formula": "Li(N2H4)(BH4)", "space_group": "Cc", "property": "Bader charges", "method": {"name": "r²SCAN+rVV10, with Bader's analysis of the density", "program": "our DFT code", "known_error": "In our tests on over 100 crystals, our DFT code's and VASP's mean charges of an element differed by 0.01 e in the median, and by about 0.3 e at most, in perchlorates, where our DFT code's match a calculation with all the electrons."}, "notes": ["Sites are numbered by element in the order of the structure's list, and are given only where an element's atoms differ by 0.05 e or more.", "A Bader charge is not an oxidation state: in a salt it's usually smaller, and in an alloy it also counts how the atoms share the space.", "Our own script averages the atoms' charges, and gives any maximum of the density on a bond between two like atoms of a non-metal or metalloid to those atoms.", "The remaining notes are on the crystal's structure and ground state.", "The gap in r²SCAN+rVV10 is typically 20 to 30% too narrow, by our tests."], "caution": "The crystal's structure or ground state is in some doubt; see the notes after the results.", "structure": {"cell": {"a": 11.78, "b": 6.549, "c": 9.898, "beta": 103.78}, "sites": [["Li", "4a", 0, 0.1143, 0], ["Li", "4a", 0.2526, 0.3429, 0.969], ["B", "4a", 0.0538, 0.3127, 0.8157], ["B", "4a", 0.3084, 0.3093, 0.5237], ["N", "4a", 0.1289, 0.1752, 0.1734], ["N", "4a", 0.2434, 0.176, 0.1436], ["N", "4a", 0.3874, 0.2364, 0.8869], ["N", "4a", 0.5002, 0.3013, 0.9694], ["H", "4a", 0.006, 0.2517, 0.5677], ["H", "4a", -0.0112, 0.164, 0.8014], ["H", "4a", 0.0652, 0.2732, 0.4373], ["H", "4a", 0.0697, 0.3811, 0.9339], ["H", "4a", 0.1134, 0.3209, 0.2005], ["H", "4a", 0.1299, 0.0861, 0.2583], ["H", "4a", 0.1463, 0.2599, 0.7907], ["H", "4a", 0.2587, 0.373, 0.4083], ["H", "4a", 0.2597, 0.0293, 0.1189], ["H", "4a", 0.2371, 0.2524, 0.5861], ["H", "4a", 0.3056, 0.2128, 0.231], ["H", "4a", 0.3763, 0.3039, 0.7919], ["H", "4a", 0.3657, 0.4474, 0.5914], ["H", "4a", 0.374, 0.1706, 0.5101], ["H", "4a", 0.3902, 0.0832, 0.8691], ["H", "4a", 0.5079, 0.0555, 0.2335]], "relaxed_in": "r²SCAN+rVV10", "starting_structure": "a measured one from the Crystallography Open Database"}, "values": {"mean_charges_e": {"Li": 0.89, "B": 1.77, "N": -0.82, "H": -0.13}, "charges_of_unlike_sites_e": {"H1": 0.41, "H2": -0.66, "H3": 0.39, "H4": -0.67, "H5": 0.4, "H6": 0.39, "H7": -0.66, "H8": -0.66, "H9": 0.42, "H10": -0.63, "H11": 0.39, "H12": 0.4, "H13": -0.67, "H14": -0.65, "H15": 0.39, "H16": -0.63}, "mean_basin_volumes_Å3": {"Li": 3.3, "B": 3.9, "N": 14.5, "H": 7.1}}, "ground_state": {"method": "r²SCAN+rVV10", "program": "our DFT code", "energy_above_hull_meV_per_atom": 166, "magnetic_order": "none"}, "notes_on_the_results": {"notes": ["The remaining notes are on the crystal's structure and ground state.", "The crystal's relaxation moved far from the starting structure.", "Its volume ends 10% smaller than in the measured structure from which it began. The calculation leaves out thermal and zero-point expansion."]}, "run_times": {"this_property": ["Our DFT code, r²SCAN+rVV10 single point with Bader charges (48 atoms, 120 k-points): 24 s on 16 vCPUs (AMD EPYC)."]}}